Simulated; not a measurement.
{"formula": "CuSbS2", "space_group": "Pnma", "property": "the optical frequencies, with the atoms that move in each", "method": {"name": "lattice dynamics at Γ, starting from the crystal as relaxed in rVV10", "program": "VASP 6.6.1", "run_in": "rVV10", "as_run": ["VASP calculated the vibrations at Γ from displacements in rVV10, for the relaxed crystal."], "in_general": "The harmonic frequencies at the zone centre of the primitive cell are calculated in the ground state's own method and magnetic order, for a metal or an insulator. They leave out the longitudinal shift, anharmonicity and the rest of the zone, so they can't show that a crystal is stable. Against 15 or more crystals' measurements, r²SCAN's and HSE06's highest frequency was typically 2 or 3% off, more if soft. Our DFT code gives the force constants, or VASP the forces on displaced atoms, from which our own scripts take them. The scripts impose the crystal's symmetry and the acoustic sum rule, and find the modes."}, "notes": ["VASP calculated the vibrations at Γ from displacements in rVV10, for the relaxed crystal."], "values": {"lowest_optical_vibration_at_Γ_in_cm⁻¹": 31, "highest_vibration_at_Γ_without_the_longitudinal_shift_in_cm⁻¹": 316}, "structure": {"cell": {"a": 6.18, "b": 3.859, "c": 14.663}, "sites": [["Cu", "4c", 0.2498, 0.25, 0.1735], ["Sb", "4c", 0.268, 0.25, 0.9353], ["S", "4c", 0.1236, 0.25, 0.3221], ["S", "4c", 0.3731, 0.25, 0.5991]], "relaxed_in": "rVV10", "starting_structure": "a measured one from the Crystallography Open Database"}, "notes_on_the_results": {"notes": ["Optical vibrations at Γ in cm⁻¹, each with the element that has the largest share of its kinetic energy: 31 (78% Sb), 36 (78% Sb), 42 (86% Sb), 42 (63% Sb), 45 (49% Cu), 57 (65% Sb), 58 (49% Cu), 59 (79% Cu), 60 (73% Cu), 63 (76% Cu), 65 (53% Sb), 71 (44% Sb), 81 (59% Cu), 97 (61% Sb), 101 (72% Sb), 118 (64% Cu), 122 (67% Cu), 124 (73% Cu), 132 (78% Cu), 136 (38% Cu), 140 (63% Cu), 156 (56% S), 162 (92% S), 163 (73% S), 171 (81% S), 184 (74% S), 190 (88% S), 193 (88% S), 213 (89% S), 220 (81% S), 232 (89% S), 233 (77% S), 235 (83% S), 237 (79% S), 237 (83% S), 260 (86% S), 264 (85% S), 284 (87% S), 289 (88% S), 294 (87% S), 298 (89% S), 303 (88% S), 306 (92% S), 312 (91% S), 316 (88% S). In a polar crystal these are the transverse frequencies.", "Each element's frequency in cm⁻¹, if one of its atoms moved in every primitive cell, all in step, with the other atoms held, as a root mean square over sites and directions: Cu 122, Sb 118 and S 229. That leaves out the forces between an atom and its own copies, the nearest 3.9 Å away, so an atom that moved alone could be far faster. The root mean square of all the frequencies at Γ, with the three acoustic ones as zero, is 183 cm⁻¹."]}, "run_times": {"this_calculation": ["VASP, rVV10 forces in one displaced cell for Γ phonons, 32 runs (16 atoms): from 5.2 min (112 k-points) to 31 min (420 k-points) on 16 vCPUs, summing to 7.3 h."]}}